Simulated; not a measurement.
{"series": "The Ta–Si system", "what_changes": "the share of Si, and with it the structure", "about": "These values are gathered from the members' own records, and the series may have further members that aren't given here. A pair of members is compared in the methods that have both. The methods disagree on it if two put it in opposite orders, each by more than any stated margin, and it's otherwise too close to tell if one is within that margin. Signs are counted likewise. A percentage is null where the mean size is within the margin. Agreement between methods doesn't show that they're right.", "quantities": [{"quantity": "the mean ρλ at 295 K, in 1e-16 Ω m²", "methods_and_checks": ["Plane-wave PAW DFT in our DFT code, on perfect crystals, each at its functional's own 0 K lattice."], "members": [{"member": "Cu (fcc), as the reference", "r²SCAN": 6.57, "PBEsol": 6.52, "RPBE": 6.92, "r²SCAN with spin–orbit coupling": 6.58, "LAK": 6.59, "TASK": 6.57, "HSE06": 6.58, "r²SCAN in VASP": 6.57}, {"member": "Ta (bcc)", "r²SCAN": 4.33, "PBEsol": 4.12, "RPBE": 4.39, "r²SCAN with spin–orbit coupling": 4.36, "LAK": 4.54, "TASK": 4.41, "HSE06": 4.47, "r²SCAN in VASP": 4.33}, {"member": "Ta2Si (CuAl2 type)", "note": "In HSE06 the program warned of a possible lower state, with a gap or unpaired spins, though true metals can get that warning too. A search of the primitive cell found none.", "r²SCAN": 16.6, "PBEsol": 17.2, "RPBE": 17.0, "r²SCAN with spin–orbit coupling": 23.4, "LAK": 16.1, "TASK": 15.9, "HSE06": 16.5}, {"member": "TaSi2 (C40)", "r²SCAN": 19.7, "PBEsol": 19.3, "RPBE": 19.8, "r²SCAN with spin–orbit coupling": 20.0, "LAK": 19.6, "TASK": 19.7, "HSE06": 19.7}], "agreement": {"margin": 0.05, "PBEsol against r²SCAN": {"on_each_member's_sign": {"agree": 4, "disagree": 0}, "on_each_pair's_order": {"agree": 6, "disagree": 0}, "mean_difference": -0.015, "mean_absolute_difference_as_percent_of_the_mean_size": 2.7, "mean_absolute_difference_in_changes_between_members_as_percent_of_their_mean_size": 5.6}, "RPBE against r²SCAN": {"on_each_member's_sign": {"agree": 4, "disagree": 0}, "on_each_pair's_order": {"agree": 6, "disagree": 0}, "mean_difference": 0.227, "mean_absolute_difference_as_percent_of_the_mean_size": 1.9, "mean_absolute_difference_in_changes_between_members_as_percent_of_their_mean_size": 2.3}, "r²SCAN with spin–orbit coupling against r²SCAN": {"on_each_member's_sign": {"agree": 4, "disagree": 0}, "on_each_pair's_order": {"agree": 5, "disagree": 1}, "mean_difference": 1.78, "mean_absolute_difference_as_percent_of_the_mean_size": 15.1, "mean_absolute_difference_in_changes_between_members_as_percent_of_their_mean_size": 36.8}, "LAK against r²SCAN": {"on_each_member's_sign": {"agree": 4, "disagree": 0}, "on_each_pair's_order": {"agree": 6, "disagree": 0}, "mean_difference": -0.0925, "mean_absolute_difference_as_percent_of_the_mean_size": 1.8, "mean_absolute_difference_in_changes_between_members_as_percent_of_their_mean_size": 4.0}, "TASK against r²SCAN": {"on_each_member's_sign": {"agree": 4, "disagree": 0}, "on_each_pair's_order": {"agree": 6, "disagree": 0}, "mean_difference": -0.155, "mean_absolute_difference_as_percent_of_the_mean_size": 1.7, "mean_absolute_difference_in_changes_between_members_as_percent_of_their_mean_size": 4.2}, "HSE06 against r²SCAN": {"on_each_member's_sign": {"agree": 4, "disagree": 0}, "on_each_pair's_order": {"agree": 6, "disagree": 0}, "mean_difference": 0.0125, "mean_absolute_difference_as_percent_of_the_mean_size": 0.5, "mean_absolute_difference_in_changes_between_members_as_percent_of_their_mean_size": 1.3}, "r²SCAN in VASP against r²SCAN": {"on_each_member's_sign": {"agree": 2, "disagree": 0}, "on_each_pair's_order": {"agree": 1, "disagree": 0}, "mean_difference": 0.0, "mean_absolute_difference_as_percent_of_the_mean_size": 0.0, "mean_absolute_difference_in_changes_between_members_as_percent_of_their_mean_size": 0.0}}}, {"quantity": "the bulk's mean phonon-limited resistivity at 295 K, in µΩ cm", "methods_and_checks": [{"for": ["Cu (fcc), as the reference", "Ta (bcc)"], "about": "Plane-wave PAW DFT in our DFT code, on perfect crystals, each at its functional's own 0 K lattice. The linearised Boltzmann equation was solved with harmonic phonons and their couplings from density-functional perturbation theory. It leaves out thermal expansion, anharmonicity, defects, and scattering by other electrons or by spins. A mean resistivity is that of the mean conductivity. A mean free path is the Fermi surface's ρλ over the resistivity, unless it's weighted by the current. This method passed its lab check on elemental metals. At room temperature the main method differed from the measured phonon-limited resistivities of 7 nonmagnetic cubic metals by 8% on average (6 too low), and gave no value for one hexagonal one. In the one magnet, whose scattering by spins it leaves out, it was 55% too low. It differed from less certain values for Ru by 13% on average (all too low)."}, {"for": ["Ta2Si (CuAl2 type)", "TaSi2 (C40)"], "about": "Plane-wave PAW DFT in our DFT code, on perfect crystals, each at its functional's own 0 K lattice. The linearised Boltzmann equation was solved with harmonic phonons and their couplings from density-functional perturbation theory. It leaves out thermal expansion, anharmonicity, defects, and scattering by other electrons or by spins. A mean resistivity is that of the mean conductivity. A mean free path is the Fermi surface's ρλ over the resistivity, unless it's weighted by the current. This method missed its lab check. At room temperature the main method differed from the measured phonon-limited resistivities of 10 compounds by a factor of 1.6 on average (7 too low). Studies of one compound can differ by 70%. It differed from 16 less certain values, most of which include defects' resistance, by a factor of 1.9 on average (15 too low)."}], "members": [{"member": "Cu (fcc), as the reference", "r²SCAN": 1.66, "PBEsol": 1.62, "RPBE": 1.87}, {"member": "Ta (bcc)", "r²SCAN": 13.9, "PBEsol": 12.1, "RPBE": 14.0, "r²SCAN with spin–orbit coupling": 14.4}, {"member": "Ta2Si (CuAl2 type)", "r²SCAN": 36.3, "PBEsol": 36.5, "RPBE": 39.0, "r²SCAN with spin–orbit coupling": 38.3}, {"member": "TaSi2 (C40)", "r²SCAN": 29.4, "PBEsol": 31.6, "RPBE": 33.8, "r²SCAN with spin–orbit coupling": 31.0}], "agreement": {"margin": 0.05, "PBEsol against r²SCAN": {"on_each_member's_sign": {"agree": 4, "disagree": 0}, "on_each_pair's_order": {"agree": 6, "disagree": 0}, "mean_difference": 0.14, "mean_absolute_difference_as_percent_of_the_mean_size": 5.2, "mean_absolute_difference_in_changes_between_members_as_percent_of_their_mean_size": 10.2}, "RPBE against r²SCAN": {"on_each_member's_sign": {"agree": 4, "disagree": 0}, "on_each_pair's_order": {"agree": 6, "disagree": 0}, "mean_difference": 1.85, "mean_absolute_difference_as_percent_of_the_mean_size": 9.1, "mean_absolute_difference_in_changes_between_members_as_percent_of_their_mean_size": 12.9}, "r²SCAN with spin–orbit coupling against r²SCAN": {"on_each_member's_sign": {"agree": 3, "disagree": 0}, "on_each_pair's_order": {"agree": 3, "disagree": 0}, "mean_difference": 1.37, "mean_absolute_difference_as_percent_of_the_mean_size": 5.2, "mean_absolute_difference_in_changes_between_members_as_percent_of_their_mean_size": 6.7}}}, {"quantity": "the mean resistivity of a 10 nm square line with diffuse walls at 295 K, in µΩ cm", "methods_and_checks": ["Plane-wave PAW DFT in our DFT code, on perfect crystals, each at its functional's own 0 K lattice. Each film or square line is a flawless single crystal at 295 K, with the bulk's bands, and with walls that are assumed to scatter every electron diffusely. Grain boundaries, liners, surface states and confinement are left out, so the narrowest widths only show that model's limit. It's solved in the relaxation-time approximation, in which each state takes the transport time of the nearest patch of the Fermi surface in the bulk's full Boltzmann solution for scattering by phonons. A mean is over 192 evenly spread orientations, as for long grains in series. This model passed its lab check on elemental metals' films. With diffuse faces the main method differed from 16 measured rises in resistivity of thin single-crystal films, of 6 elemental metals and nearly all from one laboratory, by 39% on average (12 too low), where our limit for passing is 50%, and gave about half of the one magnet's. It differed from 12 less certain values by a factor of 1.5 on average. An earlier study of this model missed a stricter limit on more films. Lines are unchecked. No compound has a firm check."], "members": [{"member": "Cu (fcc), as the reference", "r²SCAN": 8.12, "PBEsol": 8.03, "RPBE": 8.68}, {"member": "Ta (bcc)", "r²SCAN": 17.9, "PBEsol": 15.9, "RPBE": 18.0, "r²SCAN with spin–orbit coupling": 18.4}, {"member": "Ta2Si (CuAl2 type)", "r²SCAN": 54.2, "PBEsol": 55.3, "RPBE": 57.3, "r²SCAN with spin–orbit coupling": 63.4}, {"member": "TaSi2 (C40)", "r²SCAN": 52.6, "PBEsol": 54.4, "RPBE": 57.2, "r²SCAN with spin–orbit coupling": 54.8}], "agreement": {"margin": 0.2, "PBEsol against r²SCAN": {"on_each_member's_sign": {"agree": 4, "disagree": 0}, "on_each_pair's_order": {"agree": 6, "disagree": 0}, "mean_difference": 0.202, "mean_absolute_difference_as_percent_of_the_mean_size": 3.8, "mean_absolute_difference_in_changes_between_members_as_percent_of_their_mean_size": 7.3}, "RPBE against r²SCAN": {"on_each_member's_sign": {"agree": 4, "disagree": 0}, "on_each_pair's_order": {"agree": 5, "disagree": 0, "too_close_to_tell": 1}, "mean_difference": 2.09, "mean_absolute_difference_as_percent_of_the_mean_size": 6.3, "mean_absolute_difference_in_changes_between_members_as_percent_of_their_mean_size": 9.3}, "r²SCAN with spin–orbit coupling against r²SCAN": {"on_each_member's_sign": {"agree": 3, "disagree": 0}, "on_each_pair's_order": {"agree": 3, "disagree": 0}, "mean_difference": 3.97, "mean_absolute_difference_as_percent_of_the_mean_size": 9.5, "mean_absolute_difference_in_changes_between_members_as_percent_of_their_mean_size": 24.0}}}]}